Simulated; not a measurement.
{"formula": "C16H11MnN4O3", "space_group": "P-1", "property": "relaxed structure and formation energy", "method": {"name": "r²SCAN+rVV10", "program": "dft", "known_error": "On molecular and organic crystals with hydrogen in our tests, none with a Hubbard U, it put 14 formation energies 0.1 eV per atom below their measured enthalpies, and made volumes 5% too small, on average. Its competing phases and elements may have used any of our builds. Put on one zero, their energies agreed within 0.13 meV per atom in nine of ten, but about one magnetic run in fifty ended in another state."}, "notes": ["DFT took every step of the relaxation. No distortion of lower symmetry was looked for, except any that an order of spins or orbitals brings, so the crystal may be unstable against one.", "The hull is built from a list of measured and predicted phases of these elements, in the same method. Most of those were relaxed by a learned potential and then loosely by DFT, which in a few left the potential's cell as it was.", "In our tests the cohesive energies of 22 transition metals missed by 0.4 eV per atom on average, and a compound carries its elements' errors in proportion.", "The formation energy leaves out zero-point energy, which matters with so much hydrogen, and in our tests those of compounds rich in N–H bonds lay 0.06 to 0.19 eV per atom below their measured enthalpies.", "The cohesive energy is relative to free atoms, and not to free molecules.", "An organic compound can lie far above the hull and still keep, since its bonds change only over high barriers.", "The groups are judged by their atoms' distances, and leave out bonds to metals.", "A label such as C1 counts that element's sites, in the structure's order.", "The formation energy is relative to antiferromagnetic δ-Mn (lower in r²SCAN+rVV10 than its usual form), graphite, O₂ molecules, N₂ molecules and H₂ molecules.", "Our list of phases has no other structure of this formula, so none was compared.", "In a crystal of molecules, the gap in r²SCAN+rVV10 was typically 35 to 45% narrower than by G₀W₀ in our tests."], "values": {"formation_energy_eV_per_atom": -0.124, "energy_above_hull_meV_per_atom": 294, "cohesive_energy_eV_per_atom": 5.27, "band_gap_eV": 2.55, "gap_is_direct": false, "least_direct_gap_eV": 2.59, "density_g_per_cm3": 1.74, "volume_Å3_per_atom": 9.9, "magnetic_order": "none", "covalent_groups_of_non_metals_per_formula_unit": {"C13H11N4": 1, "CO": 3}, "dimensions_of_bonding": 0, "is_polar": false, "nearest_neighbours_Å": {"N–H": 1.01, "C–H": 1.08, "C–O": 1.15, "N–N": 1.3, "C–N": 1.35, "C–C": 1.38, "Mn–C": 1.77}, "neighbours": {"Mn": "8 C (3 at 1.77 to 1.78 and 5 at 2.13 to 2.16 Å)", "C1, C3, C4 and C11": "1 H at 1.08 Å, 2 C at 1.42 to 1.43 Å (C–C–C 106 to 109°) and 1 Mn at 2.13 to 2.16 Å", "C2, C12 and C13": "1 O at 1.15 to 1.16 Å and 1 Mn at 1.77 to 1.78 Å (O–C–Mn 178 to 179°)", "C5": "1 N at 1.40 Å, 2 C at 1.42 Å and 1 Mn at 2.16 Å", "C6 and C14": "1 N at 1.37 to 1.38 Å and 2 C at 1.38 to 1.46 Å", "C7": "1 H at 1.08 Å, 1 N at 1.35 Å and 1 C at 1.38 Å (N–C–C 105°)", "C8, C9, C10 and C15": "1 H at 1.08 Å and 2 C at 1.39 to 1.40 Å (C–C–C 119 to 121°)", "C16": "3 C (1 at 1.39, 1 at 1.40 and 1 at 1.46 Å)", "O1, O2 and O3": "1 C at 1.15 to 1.16 Å", "N1": "2 H at 1.01 Å (114° apart) and 1 C at 1.38 Å", "N2": "1 N at 1.30 Å and 1 C at 1.37 Å (N–N–C 110°)", "N3": "2 C at 1.35 and 1.40 Å and 1 N at 1.35 Å", "N4": "2 N at 1.30 and 1.35 Å (107° apart)", "H1": "1 N at 1.01 Å, facing 1 N at 2.36 Å (N–H···N 149°)", "H2": "1 N at 1.01 Å, facing 1 O at 2.49 Å (N–H···O 131°)", "H3, H4, H5, H6, H7, H8, H9, H10 and H11": "1 C at 1.08 Å"}, "lowest_mixture_of_other_formulas": [{"formula": "C", "share_of_atoms": 0.426}, {"formula": "NH4CH2O2N", "space_group": "Ibam", "share_of_atoms": 0.262, "formation_energy_eV_per_atom": -0.731, "structure_is_from": "the Materials Project"}, {"formula": "NH3", "space_group": "P2_13", "share_of_atoms": 0.209, "formation_energy_eV_per_atom": -0.365, "structure_is_from": "the Materials Project"}, {"formula": "Mn3O4", "space_group": "I4_1/amd", "share_of_atoms": 0.067, "formation_energy_eV_per_atom": -2.125}, {"formula": "C3H6N6", "space_group": "P2_1/c", "share_of_atoms": 0.036, "formation_energy_eV_per_atom": -0.23}], "energy_above_that_mixture_meV_per_atom": 294}, "structure": {"cell": {"a": 5.76, "b": 9.537, "c": 13.571, "alpha": 105.28, "beta": 95.23, "gamma": 102.67}, "sites": [["Mn", "2i", 0.2291, 0.2938, 0.0959], ["C", "2i", 0.0008, 0.3186, 0.2135], ["C", "2i", 0.0421, 0.3227, -0.0044], ["C", "2i", 0.0685, 0.8311, 0.8542], ["C", "2i", 0.1282, 0.1032, 0.152], ["C", "2i", 0.2411, 0.3415, 0.2615], ["C", "2i", 0.2846, 0.9339, 0.3466], ["C", "2i", 0.2823, 0.5732, 0.4032], ["C", "2i", 0.2879, 0.8345, 0.5875], ["C", "2i", 0.2954, 0.0655, 0.4254], ["C", "2i", 0.2994, 0.9646, 0.6658], ["C", "2i", 0.3236, 0.2109, 0.2235], ["C", "2i", 0.3861, 0.1972, 0.0064], ["C", "2i", 0.439, 0.4686, 0.1146], ["C", "2i", 0.4825, 0.6834, 0.4597], ["C", "2i", 0.4909, 0.9206, 0.3011], ["C", "2i", 0.4931, 0.8196, 0.5418], ["O", "2i", 0.0795, 0.6602, 0.0703], ["O", "2i", 0.4229, 0.4174, 0.87], ["O", "2i", 0.4877, 0.1302, 0.9495], ["N", "2i", 0.0739, 0.8223, 0.3116], ["N", "2i", 0.3189, 0.3563, 0.5752], ["N", "2i", 0.3721, 0.473, 0.3374], ["N", "2i", 0.3843, 0.483, 0.6488], ["H", "2i", 0.044, 0.1924, 0.639], ["H", "2i", 0.0832, 0.7262, 0.2608], ["H", "2i", 0.1105, 0.6028, 0.7715], ["H", "2i", 0.0917, 0.5586, 0.4045], ["H", "2i", 0.1319, -0.0095, 0.1104], ["H", "2i", 0.1221, 0.7461, 0.5621], ["H", "2i", 0.138, 0.0775, 0.4616], ["H", "2i", 0.1423, 0.9781, 0.7017], ["H", "2i", 0.2418, 0.8847, 0.9016], ["H", "2i", 0.4967, 0.1951, 0.2484], ["H", "2i", 0.4858, 0.8196, 0.2401]], "relaxed_in": "r²SCAN+rVV10", "before_relaxation": {"source": "a measured one from the Crystallography Open Database", "space_group": "P-1", "cell": {"a": 5.839, "b": 9.756, "c": 13.903, "alpha": 106.74, "beta": 94.51, "gamma": 102.61}, "sites": [["Mn", "2i", 0.2325, 0.2953, 0.1008], ["C", "2i", 0.0082, 0.3218, 0.217], ["C", "2i", 0.0451, 0.3217, 0.0019], ["C", "2i", 0.0592, 0.8252, 0.8502], ["C", "2i", 0.1341, 0.11, 0.1547], ["C", "2i", 0.2445, 0.3453, 0.2631], ["C", "2i", 0.286, 0.9351, 0.3459], ["C", "2i", 0.2873, 0.5782, 0.4042], ["C", "2i", 0.2944, 0.8368, 0.5896], ["C", "2i", 0.2961, 0.0654, 0.4248], ["C", "2i", 0.3068, 0.9661, 0.6678], ["C", "2i", 0.3256, 0.2169, 0.2248], ["C", "2i", 0.3848, 0.1961, 0.0095], ["C", "2i", 0.4438, 0.4684, 0.118], ["C", "2i", 0.4845, 0.685, 0.4608], ["C", "2i", 0.4873, 0.9221, 0.3001], ["C", "2i", 0.4953, 0.8217, 0.5431], ["O", "2i", 0.0758, 0.664, 0.0619], ["O", "2i", 0.4205, 0.4207, 0.8692], ["O", "2i", 0.4824, 0.1294, 0.9517], ["N", "2i", 0.0778, 0.8233, 0.3126], ["N", "2i", 0.3189, 0.3564, 0.5729], ["N", "2i", 0.3751, 0.4768, 0.3389], ["N", "2i", 0.3847, 0.4828, 0.6465], ["H", "2i", 0.007, 0.188, 0.652], ["H", "2i", 0.076, 0.744, 0.263], ["H", "2i", 0.0846, 0.6105, 0.7715], ["H", "2i", 0.1289, 0.5759, 0.4096], ["H", "2i", 0.1356, 0.014, 0.1183], ["H", "2i", 0.1548, 0.7616, 0.5686], ["H", "2i", 0.1628, 0.0763, 0.4557], ["H", "2i", 0.1738, 0.9773, 0.6989], ["H", "2i", 0.2061, 0.8714, 0.8907], ["H", "2i", 0.4752, 0.2046, 0.2421], ["H", "2i", 0.4827, 0.837, 0.2473]]}}, "measured": ["Measured at 140 K: a = 5.839 Å, b = 9.756 Å, c = 13.903 Å, α = 106.74°, β = 94.51° and γ = 102.61° (Day et al., Organometallics, 2014; COD 4082925). The relaxed volume is 5.3% smaller. In the measured cell, the relaxed fractional coordinates put every atom but H within 0.14 Å of its measured place, and every H within 0.30 Å. A measured place of H is often rough, above all where it was found with X-rays, which hardly see H and put it too near the atom that it is bonded to."], "notes_on_the_results": {"notes": ["Its volume ends 5% smaller than in the measured structure from which it began. The calculation leaves out thermal and zero-point expansion.", "The strongest bonds, judged by their lengths, form separate MnC₁₆O₃N₄H₁₁ groups, and the shortest contact between those is O–H at 2.34 Å. Between atoms other than H it is O–O at 2.92 Å.", "Started from a learned potential's guess instead, DFT ends with 6 of the 70 atoms over 0.15 Å from the places that are given, by up to 0.30 Å for H. That is 33 meV higher for all 70 atoms together.", "No moments survive from a start with parallel spins.", "The band gap is indirect, from the zone-boundary point k = (0.5, −0.5, 0.5) to the zone-boundary point k = (0, 0.5, −0.5). The least direct gap lies at a point near k = (0.2, −0.49, 0.46). Here k is in the reciprocal axes of the conventional cell."]}, "run_times": {"relaxation_and_ground_state": ["The learned potential PET-OMat, first guess at the structure, which DFT may not use (70 atoms): 47 s on 4 vCPUs (AMD EPYC).", "r²SCAN+rVV10 single point, 2 runs (70 atoms, spin-polarised): 13 s (12 k-points) and 14 s (16 k-points) on 16 vCPUs (AMD EPYC).", "r²SCAN+rVV10 relaxation, 6 runs (70 atoms): from 10 s (16 k-points, 2 steps) to 91 s (16 k-points, 11 steps) on 16 vCPUs, summing to 5.9 min.", "r²SCAN+rVV10 single point with band energies, 3 runs (70 atoms, 16 k-points): from 50 s (bands at 30 k-points) to 71 s (bands at 89 k-points) on 16 vCPUs (Intel Xeon), summing to 3.0 min.", "Together these used 2.5 vCPU-hours."]}}